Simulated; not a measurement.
{"formula": "Cr2W3O12", "space_group": "R-3", "property": "refractive index and optical absorption", "method": {"name": "r²SCAN+U by independent particles, moved to HSE06's gap, without excitons, local fields, phonons or spin–orbit coupling", "program": "dft", "known_error": "We have no test on magnets, and in our tests on 54 other crystals with direct gaps over 1.2 eV, it missed the refractive index measured below the gap by 3% on average."}, "notes": ["In a magnet one shift for all transitions is crude, and those within an ion's own shell, which colour many such crystals, are missing. If p, d or f levels of W form a band edge, spin–orbit coupling mixes them, which can brighten a weak or forbidden transition, though not one that parity forbids.", "Spin–orbit coupling, which is left out, narrows the band gap by an estimated 0.07 eV, and may move the onsets by as much.", "The onsets share the error of HSE06's gap. In our tests on 44 magnetic insulators of 3d metals, HSE06 missed the measured gap, mostly an edge of absorption, by 0.7 eV on average, and was usually too wide.", "Coordinates of k are in the reciprocal axes of the conventional cell.", "The remaining notes are on the crystal's structure and ground state.", "In our tests on oxides, the gap in r²SCAN with a U missed measured ones by 0.5 eV on average, and was about as often too wide as too narrow.", "r²SCAN+U can choose the wrong magnetic order, or give one to a crystal that really has none."], "structure": {"cell": {"a": 9.197, "c": 23.714}, "sites": [["Cr", "6c", 0, 0, 0.1409], ["Cr", "6c", 0, 0, 0.3568], ["W", "18f", 0.0008, 0.2812, 0.7495], ["O", "18f", 0.0245, 0.8395, 0.1892], ["O", "18f", -0.0124, 0.1657, 0.0932], ["O", "18f", 0.0565, 0.195, 0.6919], ["O", "18f", 0.0551, 0.1977, 0.4029]], "relaxed_in": "r²SCAN+U (U = 1 eV on Cr and 3 eV on W)", "starting_structure": "a calculated one from the Materials Project"}, "values": {"refractive_index_at_long_wavelengths": 1.84, "electronic_permittivity": 3.4, "refractive_index_at_589_nm": 1.88, "refractive_index_at_589_nm_by_polarisation": {"across c": 1.89, "along c": 1.87}, "birefringence_at_long_wavelengths": 0.016, "birefringence_at_589_nm": 0.017, "abbe_number": 30, "onset_of_direct_absorption_at_1_per_μm_eV": 4.75, "onset_above_band_gap_eV": 0.02, "onset_of_direct_absorption_at_10_per_μm_eV": 5.01, "direct_absorption_at_589_nm_per_μm": 0, "efficiency_of_an_ideal_solar_cell_0.5_μm_thick_by_direct_absorption_percent": 0.0}, "ground_state": {"method": "r²SCAN+U", "program": "dft", "energy_above_hull_meV_per_atom": 45, "magnetic_order": "antiferromagnetic"}, "notes_on_the_results": {"notes": ["Every transition is moved up by 1.36 eV, which makes the least direct gap 4.75 eV, as in HSE06. That is also its band gap, to within 0.02 eV.", "The transition across r²SCAN+U's least direct gap, at a point near k = (0.05, 0.5, 0.05), is weak: its Kane energy 2|p|²/m is 0.05 eV, as a mean over polarisations (0.03 across c and 0.08 along c). The first transition at that point whose mean Kane energy is 1 eV or more lies 1.95 eV higher.", "Up to 12 eV, the mean ε₂, smoothed by 0.1 eV, has peaks of 0.70 at 5.1 eV, 5.0 at 7.3 eV, 4.9 at 7.8 eV and 3.9 at 9.5 eV."]}, "run_times": {"this_property": ["HSE06 single point with band energies (34 atoms, 2×2×2 k-mesh, bands at 2 k-points, spin-polarised): 91 s on 16 vCPUs (AMD EPYC).", "r²SCAN+U single point with independent-particle optics (34 atoms, 4×4×4 k-mesh, 308 bands, k·p interpolation between the k-points, spin-polarised): 2.4 min on 16 vCPUs (AMD EPYC).", "r²SCAN+U single point with independent-particle optics (34 atoms, 4×4×4 k-mesh, 1 k-point for the optics, 108 empty bands, spin-polarised): 1.7 min on 16 vCPUs (AMD EPYC).", "Together these used 90 vCPU-minutes."]}}